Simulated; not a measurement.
{"formula": "K4Si23", "space_group": "Pm-3n", "property": "sound speeds, the Debye temperature, and rough estimates of the thermal conductivity", "method": {"name": "Christoffel's equation for sound, starting from the crystal as relaxed in vdW-DF-cx", "program": "VASP 6.6.1", "run_in": "vdW-DF-cx", "by_quantity": ["Debye temperature, longitudinal speed of sound, transverse speed of sound: vdW-DF-cx, from the elastic constants"], "in_general": "The elastic constants, from strained cells in the ground state's own method, give the speeds and the Debye temperature. Cahill's model gives the conductivity of a glass, and Slack's formula a rough one for the crystal, with no scattering calculated and the anharmonicity guessed from Poisson's ratio. In our test on 51 measured crystals, with r²SCAN's elastic constants, Slack's was typically off by a factor of 2.6, either way. The ground state's own program gives the stresses. Our own scripts fit the elastic constants to them, and apply the published formulas."}, "values": {"longitudinal_sound_speed_of_a_polycrystal_in_km/s": 7.72, "shear_sound_speed_of_a_polycrystal_in_km/s": 4.61, "Debye_mean_of_the_sound_speeds_in_km/s": 5.1, "highest_sound_speed_in_any_direction_in_km/s": 7.9, "lowest_sound_speed_in_any_direction_in_km/s": 4.29, "acoustic_impedance_of_a_polycrystal_in_MRayl": 18.9, "Debye_temperature_from_the_elastic_constants_in_K": 558, "least_lattice_thermal_conductivity_at_300_K_by_Cahill's_model_in_W/(m_K)": 1.05, "lattice_thermal_conductivity_at_300_K_by_Slack's_formula_in_W/(m_K)": null}, "structure": {"cell": {"a": 10.284}, "sites": [["K", "2a", 0, 0, 0], ["K", "6c", 0.25, 0, 0.5], ["Si", "6d", 0.25, 0.5, 0], ["Si", "16i", 0.1847, 0.1847, 0.1847], ["Si", "24k", 0, 0.118, 0.3069]], "relaxed_in": "vdW-DF-cx", "starting_structure": "a calculated one from the Materials Project"}, "notes_on_the_results": {"notes": ["Sound, from the elastic constants by VASP's vdW-DF-cx: in a polycrystal 7.72 km/s lengthwise and 4.61 in shear, from a bulk modulus of 76.5 GPa, a shear modulus of 52.0 GPa and a density of 2.45 g/cm³. Its acoustic impedance is 18.9 MRayl.", "The three waves' speeds in km/s are 7.47, 4.83 and 4.83 along a. Over all directions they range from 4.29 to 7.90.", "Debye temperature: 558 K, from a mean speed of 5.10 km/s, which is over the single crystal's directions and weights the slowest waves most.", "Cahill's model gives 1.05 W/(m K) at 300 K for the conductivity that its lattice would have as a glass, which is roughly the least that it could have.", "In vdW-DF-cx it is a metal, whose electrons carry and scatter heat, so Slack's estimate is left out."]}, "run_times": {"this_calculation": ["The learned potential PET-OMat, finite-difference Hessian to precondition DFT's relaxation, 2 runs (54 atoms): 15 to 16 s each on 4 vCPUs (Intel Xeon).", "VASP, vdW-DF-cx relaxation in a fixed cell for the elastic constants, 2 runs (54 atoms, 6×6×6 k-mesh): 55 min (4 steps) and 87 min (5 steps) on 32 vCPUs (AMD EPYC).", "Together these used 76 vCPU-hours."]}}